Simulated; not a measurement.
{"formula": "Cs2RbYF6", "space_group": "P-1", "property": "relaxed structure and formation energy", "method": {"name": "r²SCAN", "program": "dft", "known_error": "On oxides and halides in our tests, it missed measured formation enthalpies by 0.07 eV per atom and volumes by 1% on average. Its competing phases and elements may have used any of our builds. Put on one zero, their energies agreed within 0.13 meV per atom in nine of ten, but about one magnetic run in fifty ended in another state."}, "notes": ["DFT took every step of the relaxation. No distortion of lower symmetry was looked for, except any that an order of spins or orbitals brings, so the crystal may be unstable against one.", "The hull is built from a list of measured and predicted phases of these elements, in the same method. Most of those were relaxed by a learned potential and then loosely by DFT, which in a few left the potential's cell as it was.", "In our tests the cohesive energies of 22 transition metals missed by 0.4 eV per atom on average, and a compound carries its elements' errors in proportion.", "A label such as F1 counts that element's sites, in the structure's order.", "The formation energy is relative to bcc Cs, bcc Rb, hcp Y (ferromagnetic in r²SCAN, unlike the real metal; the moments lower that metal by about 40 meV per Y atom) and F₂ molecules.", "The gap of a halide in r²SCAN is typically 25 to 35% too narrow, by our tests."], "structure": {"cell": {"a": 6.73, "b": 6.765, "c": 6.784, "alpha": 119.05, "beta": 89.96, "gamma": 119.77}, "sites": [["Cs", "2i", 0.2462, 0.4987, 0.7419], ["Rb", "1a", 0, 0, 0], ["Y", "1f", 0.5, 0, 0.5], ["F", "2i", 0.227, 1.008, 0.3394], ["F", "2i", 0.2543, 0.5556, 0.3082], ["F", "2i", 0.3551, 0.0397, 0.7935]], "relaxed_in": "r²SCAN", "before_relaxation": {"source": "a calculated one from the Alexandria database", "space_group": "P-1", "cell": {"a": 6.822, "b": 6.854, "c": 6.931, "alpha": 119.59, "beta": 90.16, "gamma": 119.14}, "sites": [["Cs", "2i", 0.2521, 0.4968, 0.739], ["Rb", "1a", 0, 0, 0], ["Y", "1f", 0.5, 0, 0.5], ["F", "2i", 0.2104, 0.9772, 0.3278], ["F", "2i", 0.2788, 0.5573, 0.323], ["F", "2i", 0.3589, 0.0449, 0.7944]]}}, "values": {"formation_energy_eV_per_atom": -3.578, "energy_above_hull_meV_per_atom": 0, "cohesive_energy_eV_per_atom": 4.73, "band_gap_eV": 7.24, "gap_is_direct": false, "least_direct_gap_eV": 7.39, "density_g_per_cm3": 4.14, "volume_Å3_per_atom": 22.23, "magnetic_order": "none", "dimensions_of_bonding": 3, "is_polar": false, "nearest_neighbours_Å": {"Y–F": 2.17, "Rb–F": 2.72, "Cs–F": 3.0}, "neighbours": {"Cs": "10 F at 3.00 to 3.75 Å [2 more F at 3.90 to 3.92 Å]", "Rb": "6 F (2 at 2.72 and 4 at 2.73 Å) [RbF₆ octahedron, angles 86 to 94°]", "Y": "6 F (4 at 2.17 and 2 at 2.18 Å) [YF₆ octahedron]", "F1": "1 Y at 2.17 Å, 1 Rb at 2.73 Å and 3 Cs (1 at 3.04, 1 at 3.09 and 1 at 3.75 Å)", "F2": "1 Y at 2.18 Å, 1 Rb at 2.72 Å and 4 Cs at 3.14 to 3.67 Å", "F3": "1 Y at 2.17 Å, 1 Rb at 2.73 Å and 3 Cs (1 at 3.00, 1 at 3.19 and 1 at 3.69 Å)"}, "lowest_mixture_of_other_formulas": [{"formula": "Cs3YF6", "space_group": "C2/c", "share_of_atoms": 0.667, "formation_energy_eV_per_atom": -3.573, "structure_is_by_analogy": true}, {"formula": "Rb2YF5", "space_group": "Pnma", "share_of_atoms": 0.267, "formation_energy_eV_per_atom": -3.746, "structure_is_by_analogy": true}, {"formula": "RbF", "space_group": "Fm-3m", "share_of_atoms": 0.067, "formation_energy_eV_per_atom": -2.87, "structure_is_from": "the Materials Project"}], "energy_above_that_mixture_meV_per_atom": -6}, "measured": ["Measured on Cs2RbYF6 (Fm-3m): volume 22.29 Å³/atom (diffraction)."], "notes_on_the_results": {"notes": ["Another structure of this formula, a measured one (COD 1539456) in space group Fm-3m, lies 12 meV per atom above the crystal.", "No moments survive from a start with parallel spins.", "The band gap is indirect, from the zone-boundary point k = (0, 0, 0.5) to Γ. The least direct gap lies at Γ. Here k is in the reciprocal axes of the conventional cell."]}, "run_times": {"relaxation_and_ground_state": ["The learned potential PET-MAD, first guess at the structure, which DFT may not use (10 atoms): 16 s on 4 vCPUs (AMD EPYC).", "r²SCAN single point, 2 runs (10 atoms, 48 k-points, spin-polarised): 21 to 22 s each on 4 vCPUs (Intel Xeon).", "r²SCAN single point, 2 runs (10 atoms, 6×6×6 k-mesh): 9 to 13 s each on 16 vCPUs (Intel Xeon).", "r²SCAN relaxation, 2 runs (10 atoms, 48 k-points): 11 s (6 steps) and 18 s (10 steps) on 16 vCPUs.", "r²SCAN relaxation (10 atoms, 3×3×3 k-mesh, 4 steps): 14 s on 4 vCPUs (Intel Xeon).", "r²SCAN single point with band energies (10 atoms, 48 k-points, bands at 112 k-points): 7 s on 16 vCPUs (Intel Xeon).", "r²SCAN single point with band energies (10 atoms, 48 k-points, bands at 14 k-points): 12 s on 4 vCPUs (Intel Xeon).", "Together these used 21 vCPU-minutes."]}}